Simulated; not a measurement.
{"property": "capture of carriers at a defect's level", "host": "zinc-blende GaAs", "formula": "GaAs", "space_group": "F-43m", "defect": "As on a site of Ga next to an interstitial H", "symbol": "As_Ga–H_i", "level": "(0/-1)", "series": ["Capture at the levels of As_Ga–H_i in zinc-blende GaAs", "Capture at the (0/-1) level of As_Ga in zinc-blende GaAs, alone and with a neighbouring defect", "Capture at the (0/-1) level of H_i in zinc-blende GaAs, alone and with a neighbouring defect"], "method": "Every value is calculated by DFT, and not measured, in our plane-wave PAW DFT code. Each is under its method's name: the screened hybrid HSE06; DD-r²SCAN, which is r²SCAN with a share of 1/ε∞ = 0.086 of unscreened exact exchange; the middle-range hybrid HISS; or plain r²SCAN, whose gap is too narrow. The cell has 216 sites, on r²SCAN's lattice, with one mean-value k-point and smooth cutoffs centred on 480 eV (HSE06 and HISS) and 510 eV (DD-r²SCAN and r²SCAN). The defect's runs and the band edges take large frozen cores for As. Each charge's start came from a search of many sites, shapes and spins in r²SCAN and HSE06, on an earlier build. HSE06 relaxed those starts. To find two states that a downhill path joins, one charge's structure is then given the other charge and relaxed. Each method relaxed both states at those spins, and followed each along the line through the minima, with closed shells kept unpolarised. Lower electronic states were searched for at both minima's structures, and not at the other points. The points take a looser SCF tolerance than the default, which moved a test's energy by under 0.2 meV. Where the carrier leaves its orbital on the defect, the difference of the two curves is extended as a straight line. Levels have Kumagai and Oba's correction (Phys. Rev. B 89, 195205), and count from that method's own band edges. The ions beyond the cell are added, as a second vibration that a point charge displaces, to the relaxation energies, Huang–Rhys factors, light, barriers and cross-sections. Cross-sections follow Alkauskas, Yan and Van de Walle (Phys. Rev. B 90, 075202), on each method's anharmonic curves. All take HSE06's electron–phonon coupling with the bands within 26 meV of the edge, uncorrected for the cell's charge, and a point charge's Sommerfeld factor at HSE06's harmonic mean mass. That analysis is by our own code. There is no spin–orbit coupling, dispersion term, vibrational entropy or narrowing of the gap by vibrations.", "lab_check": {"result": "This kind missed most of the marks that were set before it was compared with measurements. Only its levels passed. The figures are HSE06's, mostly for Si, Ge and GaN, and no gate oxide or silicon nitride was checked.", "levels": "Passed in HSE06 and DD-r²SCAN, and missed in the other two. 55 of 57 were found, and missed by 0.13 eV on average (10% of the gap), and by up to 0.67. DD-r²SCAN's missed by 0.13, HISS's by 0.18 and r²SCAN's by 0.28. Differences within a host missed by 0.14 eV, which is 90% of their mean size, though those over 0.2 eV had the right sign in 93% of pairs. The only three in oxides (Ga₂O₃ and ZnO) were all about 0.4 eV too shallow (34 to 71% of their depth). HSE06's gaps of GaN and AlN are 8% too narrow, and the other hybrids' 5 to 16% too wide. Oxides' gaps may be further off.", "relaxation_energies": "Missed. 20 were too large by 0.17 eV on average (53% of the measured mean), as an offset and not a factor, and the other hybrids' were larger still. In GaN about 0.07 eV of that comes from how the measured ones are defined. Changes within a host were good to 28%, and those over 0.1 eV had the right sign in 96% of pairs. Ten phonon energies were 37% too low, largely as they leave out the ions beyond the cell.", "light": "Missed. All 16 energies were too low, by 0.45 eV on average (17%; DD-r²SCAN's missed by 12% and HISS's by 11%) and by up to 1.3 in ZnO, though changes over 0.2 eV within a host all had the right sign. Ten widths in GaN were within 11% on average, but their order was unreliable.", "cross_sections": "Missed badly. 30 of 44 got a value. The 16 that release under three times their relaxation energy were off by a median factor of 10, and by up to 10⁵. The other 14 were off by a median factor of about 6,000, and by up to 10¹⁰ or more, nearly all too low, as were all 7 at attractive centres.", "barriers": "Missed. The cross-sections' own had a value for only 11, which missed by 0.02 eV on average, or as much as their size. Of the 16 classical barriers on the curves, 8 were under 0.1 eV, and the rest were 0.12 to 2.3 eV. So a high barrier or a small cross-section here doesn't show that the real capture is slow."}, "known_error": "A random sample, of 69 levels of 25 defects, was repeated in HSE06 in a cell about twice as large, at one k-point. In gaps over 2 eV the levels moved by 0.3% of the gap on average, the relaxation energies by 1.5% of their mean and the barriers by 5% of theirs. In narrower gaps those were 1.3%, 7% and 27%, the last mostly in a few cases. Cross-sections typically moved under twofold, but at worst by over 10⁵ (in Ge). By the later, fuller set of those repeats, about one in nine distances between the minima, and one in seven Huang–Rhys factors, moved by 10% or more. Searching 26 crossings in all coordinates changed their barriers by about 20% of their mean, and lowered 5 by over 0.1 eV. In a small cell, VASP's HSE06 repeated 172 sums of the two relaxation energies to 0.3% of their mean in the wider gaps, and to 0.5% in the narrower. In one more it ended in another electronic state, and was 55% higher. A barrier that rests on an extended curve is rough. Searching 61 defects again, with three times the random moves, found a lower state at 7 of their 183 stable charges (4%).", "definitions": "Q is the mass-weighted distance along the straight line from the higher charge's minimum (x = 0) to the lower's (x = 1). A charge's relaxation energy is its energy at the other's structure above its own minimum. Its phonon energy is from the cell's curvature along Q about that minimum, and its Huang–Rhys factor counts the phonons in its relaxation. A barrier on the curves is the least classical energy at which the two states meet, with the carrier at its band's edge. Tunnelling or a crossing off the line can make a real activation energy far lower, and a repulsive centre's field adds to it. Marcus's is (released − λ)²/4λ, for the mean relaxation energy λ, where the two are within twofold. A capture is inverted if it releases more than the final charge's relaxation energy. Light's energies are vertical ones, between the level and that band's edge. They're given where they lie in the gap and both charges keep the carrier on the defect, and don't show that it glows. A width is at half height, for a Gaussian. It takes one vibration along the line for all those in the cell, and so is narrower than they would give wherever soft and stiff ones both take part. A cross-section is for direct capture by many phonons alone, into one final structure, and is the coefficient over √(3kT/m), with the density-of-states mass. It leaves out capture through excited or hydrogen-like states, other vibrations, Auger capture and light, so a real one can be far larger. The carrier is taken to be in its band, though many oxides trap holes by themselves. A host's atom between the sites, with an empty site beside it, has sometimes just swung aside by about 1 Å, with its bonds whole. A small v is a vacancy.", "notes_with_values_in_HSE06_unless_they_name_another_method": ["Some of these results are doubtful; see the notes after them."], "band_gap_eV": {"HSE06": 1.35, "DD-r²SCAN": 1.35, "HISS": 1.72, "r²SCAN": 0.96}, "level_above_valence_band_eV": {"HSE06": 1.08, "DD-r²SCAN": 1.07, "HISS": 1.28, "r²SCAN": 0.85}, "distance_between_the_minima_u½Å": {"HSE06": 1.39, "DD-r²SCAN": 1.35, "HISS": 1.48, "r²SCAN": 1.25}, "longest_move_of_an_atom_Å": {"HSE06": 0.05, "DD-r²SCAN": 0.05, "HISS": 0.06, "r²SCAN": 0.04}, "part_of_each_relaxation_energy_from_ions_beyond_the_cell_eV": 0.01, "states": [{"charge": 0, "net_spin_μB": 1, "structure_in_HSE06": "One As lies 0.63 Å from a 4-fold site of Ga, with 1 H at 1.56 Å and 4 As at 2.52 to 2.95 Å. One H lies between the sites, with 1 As at 1.56 Å. Those two atoms are 1.56 Å apart.", "relaxation_energy_eV": {"HSE06": 0.11, "DD-r²SCAN": 0.1, "HISS": 0.12, "r²SCAN": 0.09}, "phonon_energy_meV": {"HSE06": 20, "DD-r²SCAN": 20, "HISS": 20, "r²SCAN": 20}, "Huang_Rhys_factor": {"HSE06": 5.0, "DD-r²SCAN": 4.8, "HISS": 5.7, "r²SCAN": 4.2}}, {"charge": -1, "net_spin_μB": 0, "structure_in_HSE06": "One As lies 0.59 Å from a 4-fold site of Ga, with 1 H at 1.57 Å and 4 As at 2.57 to 2.96 Å. One H lies between the sites, with 1 As at 1.57 Å. Those two atoms are 1.57 Å apart.", "relaxation_energy_eV": {"HSE06": 0.11, "DD-r²SCAN": 0.11, "HISS": 0.13, "r²SCAN": 0.09}, "phonon_energy_meV": {"HSE06": 20, "DD-r²SCAN": 21, "HISS": 21, "r²SCAN": 20}, "Huang_Rhys_factor": {"HSE06": 5.1, "DD-r²SCAN": 4.8, "HISS": 5.8, "r²SCAN": 4.2}}], "electron_capture": {"reaction": "As_Ga–H_i(0) + e⁻ → As_Ga–H_i(-1)", "centre": "neutral", "energy_released_eV": {"HSE06": 0.27, "DD-r²SCAN": 0.28, "HISS": 0.44, "r²SCAN": 0.11}, "barrier_on_the_curves_eV": {"HSE06": 0.06, "DD-r²SCAN": 0.07, "HISS": 0.19, "r²SCAN": 0.0}, "Marcus's_barrier_eV": {"HSE06": 0.06, "DD-r²SCAN": 0.07, "HISS": 0.21, "r²SCAN": 0.0}, "emitted_light_eV": {"HSE06": 0.16, "DD-r²SCAN": 0.17, "HISS": 0.32}, "its_width_at_0_K_eV": {"HSE06": 0.12, "DD-r²SCAN": 0.12, "HISS": 0.13}, "absorbed_light_that_frees_the_carrier_eV": {"HSE06": 0.37, "DD-r²SCAN": 0.38, "HISS": 0.56, "r²SCAN": 0.2}, "direct_multiphonon_cross_section_at_300_K_cm²": {"HSE06": 4e-15, "DD-r²SCAN": 2.8e-15, "HISS": 1.1e-16, "r²SCAN": 1e-14}, "its_range_among_the_hybrids_in_decades": 1.6, "in_HSE06": {"coupling_eV_per_u½Å": 0.032, "coupling_taken_at": "As_Ga–H_i(-1)", "Sommerfeld_factor_at_300_K": 1.0, "coefficient_at_300_K_cm³_per_s": 1.9e-07, "cross_section_cm²": {"150 K": 2.3e-15, "450 K": 4.9e-15}, "its_activation_energy_near_300_K_eV": 0.02}}, "hole_capture": {"reaction": "As_Ga–H_i(-1) + h⁺ → As_Ga–H_i(0)", "centre": "attractive", "energy_released_eV": {"HSE06": 1.08, "DD-r²SCAN": 1.07, "HISS": 1.28, "r²SCAN": 0.85}, "barrier_rests_on_an_extended_curve_in": "HISS", "barrier_on_the_curves_eV": {"HSE06": "over 2.5", "DD-r²SCAN": "over 2.5", "HISS": "over 2.5", "r²SCAN": 2.14}, "Marcus's_barrier_eV": {"HSE06": 2.22, "DD-r²SCAN": 2.26, "HISS": "over 2.5", "r²SCAN": 1.59}, "emitted_light_eV": {"HSE06": 0.98, "DD-r²SCAN": 0.97, "HISS": 1.16, "r²SCAN": 0.76}, "its_width_at_0_K_eV": {"HSE06": 0.11, "DD-r²SCAN": 0.11, "HISS": 0.12, "r²SCAN": 0.11}, "absorbed_light_that_frees_the_carrier_eV": {"HSE06": 1.19, "DD-r²SCAN": 1.18, "HISS": 1.4, "r²SCAN": 0.94}, "doubts_on_the_cross_section": "In HSE06 the capture releases over three times its relaxation energy, where one vibration gives far too little, and other routes usually take over. An attractive centre often captures much faster through its hydrogen-like states.", "direct_multiphonon_cross_section_at_300_K_cm²": {"HSE06": "under 1e-24", "DD-r²SCAN": "under 1e-24", "HISS": "under 1e-24", "r²SCAN": "under 1e-24"}, "in_HSE06": {"coupling_eV_per_u½Å": 0.0021, "coupling_taken_at": "As_Ga–H_i(0)", "Sommerfeld_factor_at_300_K": 4.5}}, "agreement_between_methods": {"the_level_lies": {"in the gap's upper half": "HSE06, DD-r²SCAN, HISS and r²SCAN"}, "the_lower_barrier_on_the_curves_is": {"the electron's": "HSE06, DD-r²SCAN, HISS and r²SCAN"}, "the_electron's_capture_is": {"inverted": "HSE06, DD-r²SCAN, HISS and r²SCAN"}, "the_hole's_capture_is": {"inverted": "HSE06, DD-r²SCAN, HISS and r²SCAN"}, "range_of_λ_among_the_hybrids_as_percent_of_its_mean": 18}, "atoms_in_HSE06": {"orbital_that_takes_the_carrier": "By Löwdin's projections at x = 0.5 and one k-point, which can make like atoms differ, it has 16% on As1 (mostly s), 15% on As4 (mostly p), 15% on As2 (mostly p), 15% on As3 (mostly p) and 6% on As5 (mostly p), and 8% on the half of the atoms that is furthest from the defect.", "bonds_and_near_distances_that_change_most_Å_from_0_to_-1": ["As4–As1 2.521 → 2.571", "As2–As1 2.520 → 2.571", "As3–As1 2.520 → 2.570", "As2–Ga6 2.456 → 2.422", "Ga5–As4 2.456 → 2.422", "As2–Ga4 2.456 → 2.422"], "columns": "atom | place at x = 0, in Å from the defect's middle | move to x = 1, in Å | moments at x = 0 and 1, in μB | Bader charges likewise", "nearest_atoms": ["H1 | 0.45 -0.45 0.45 | -0.02 0.02 -0.02 | 0.00 0.00 | -0.33 -0.34", "As1 | -0.45 0.45 -0.45 | -0.02 0.02 -0.02 | 0.11 0.00 | 0.43 0.49", "As2 | 0.72 -0.72 -2.35 | 0.02 -0.02 -0.03 | 0.16 0.00 | -0.62 -0.71", "As3 | 0.72 2.35 0.72 | 0.02 0.03 0.02 | 0.16 0.00 | -0.62 -0.71", "As4 | -2.35 -0.72 0.72 | -0.03 -0.02 0.02 | 0.16 0.00 | -0.62 -0.71", "Ga1 | -0.82 -2.07 2.07 | -0.02 0.01 -0.01 | 0.01 0.00 | 0.82 0.83", "Ga2 | 2.07 -2.07 -0.82 | -0.01 0.01 -0.02 | 0.01 0.00 | 0.82 0.83", "Ga3 | 2.07 0.82 2.07 | -0.01 0.02 -0.01 | 0.01 0.00 | 0.82 0.83", "As5 | -2.15 2.15 -2.15 | -0.03 0.03 -0.03 | 0.06 0.00 | -0.73 -0.74", "As6 | 0.60 -0.60 3.44 | 0.00 0.00 -0.01 | 0.00 0.00 | -0.81 -0.81", "As7 | 0.60 -3.44 0.60 | 0.00 0.01 0.00 | 0.00 0.00 | -0.81 -0.81", "As8 | 3.44 -0.60 0.60 | -0.01 0.00 0.00 | 0.00 0.00 | -0.81 -0.81", "Ga4 | -0.86 -2.04 -3.70 | 0.03 0.00 0.00 | 0.01 0.00 | 0.81 0.82", "Ga5 | -3.70 0.86 2.04 | 0.00 -0.03 0.00 | 0.01 0.00 | 0.81 0.82", "Ga6 | 2.04 0.86 -3.70 | 0.00 -0.03 0.00 | 0.01 0.00 | 0.81 0.82"]}, "curves_in_HSE06": {"columns": "x | Q in u½Å | the cell's energy in eV above its own minimum, of As_Ga–H_i(0) | of As_Ga–H_i(-1). Brackets mark a point that the curve leaves out, as one charge's electrons are changing their state there or before it, and a dash one that wasn't obtained.", "points": ["-5.43 | -7.55 | 2.547 | (3.259)", "-3.94 | -5.48 | 1.391 | (2.079)", "-2.57 | -3.58 | 0.598 | 1.146", "-1.24 | -1.73 | 0.140 | 0.465", "0.00 | 0.00 | 0.000 | 0.094", "0.25 | 0.35 | 0.006 | 0.053", "0.50 | 0.70 | 0.023 | 0.024", "0.75 | 1.04 | 0.051 | 0.006", "1.00 | 1.39 | 0.091 | 0.000", "2.21 | 3.08 | 0.444 | 0.142", "3.49 | 4.85 | 1.106 | 0.603", "4.79 | 6.66 | 2.078 | 1.402", "6.14 | 8.54 | 3.419 | 2.602"]}, "host_crystal": {"primitive_cell_Å": ["2.8340 -2.8341 0.0000", "-2.8340 0.0000 -2.8340", "2.8340 2.8341 0.0000"], "supercell_matrix": [[3, 6, 3], [3, 0, 3], [3, 0, -3]], "nearest_image_Å": 17, "means_over_directions_in_r²SCAN": {"optical_permittivity": 11.67, "static_permittivity": 13.6, "mean_longitudinal_optical_phonon_meV": 36}, "masses_of_one_band_and_valley_in_HSE06": {"electron": {"density_of_states": 0.061, "harmonic_mean": 0.061}, "hole": {"density_of_states": 0.58, "harmonic_mean": 0.13}}}, "notes_on_the_results": {"notes_with_values_in_HSE06_unless_they_name_another_method": ["As_Ga–H_i(0) is never the lowest charge (a negative U), by at least 0.01 eV: +1 and -1 are equal at 1.10 eV from the valence band's edge.", "In this host bonds that should be equal can come out slightly unequal. "]}, "run_times": ["HSE06 relaxation and search for lower electronic states in our DFT code, 3 runs (217 atoms): 43 to 56 s each on one H100.", "HSE06 in our DFT code: both charges' relaxations, the points of both curves, and the searches for lower electronic states (217 atoms): 463 s on one H100.", "HSE06 relaxation of the perfect supercell, and band edges in the primitive cell, in our DFT code (216 atoms): 14 s on one H200.", "HSE06 electron–phonon couplings with the band edges in our DFT code (217 atoms): 514 s on one H100.", "DD-r²SCAN in our DFT code: both charges' relaxations, the points of both curves, and the searches for lower electronic states (217 atoms): 520 s on one H100.", "DD-r²SCAN relaxation of the perfect supercell, and band edges in the primitive cell, in our DFT code (216 atoms): 17 s on one H100.", "HISS in our DFT code: both charges' relaxations, the points of both curves, and the searches for lower electronic states (217 atoms): 508 s on one H100.", "HISS relaxation of the perfect supercell, and band edges in the primitive cell, in our DFT code (216 atoms): 37 s on one H100.", "r²SCAN in our DFT code: both charges' relaxations, the points of both curves, and the searches for lower electronic states (217 atoms): 2,787 s on 32 vCPUs (Intel Xeon 6975P-C).", "r²SCAN relaxation of the perfect supercell, and band edges in the primitive cell, in our DFT code (216 atoms): 69 s on 32 vCPUs (AMD EPYC 9755)."]}